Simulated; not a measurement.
{"formula": "CoRhAl2", "space_group": "P4/mmm", "property": "relaxed structure and formation energy", "method": {"name": "r²SCAN", "program": "dft", "known_error": "On magnetic metals in our tests, it missed measured formation enthalpies by 0.08 eV per atom and volumes by 2% on average. Its competing phases and elements may have used any of our builds. Put on one zero, their energies agreed within 0.13 meV per atom in nine of ten, but about one magnetic run in fifty ended in another state."}, "notes": ["A learned potential took the relaxation's first steps, and DFT finished it. No distortion of lower symmetry was looked for, except any that an order of spins or orbitals brings, so the crystal may be unstable against one.", "The hull is built from a list of measured and predicted phases of these elements, in the same method. Most of those were relaxed by a learned potential and then loosely by DFT, which in a few left the potential's cell as it was.", "In our tests the cohesive energies of 22 transition metals missed by 0.4 eV per atom on average, and a compound carries its elements' errors in proportion.", "The states at the Fermi level are averaged over about 0.1 eV.", "The formation energy is relative to ferromagnetic fcc Co (lower in r²SCAN than its usual form), fcc Rh and fcc Al.", "r²SCAN puts the magnetic metals Cr, Fe and Co too low in energy beside many of their compounds, so one that has been made can seem unstable, most of all where that element is among its competing phases. In our tests, the formation energies of CoSb, Co₂P, Zr₂Co, HfCo₂, FeGe, FeSi and Cr₃Si lay about 0.1 to 0.2 eV per atom above measured ones, but those of Pt's alloys with Cr or Fe (CrPt₃, FePt, FePt₃ and Fe₃Pt) lay about as far below.", "r²SCAN can give a metal moments that are too large, or that the real one lacks, and can choose the wrong order."], "structure": {"cell": {"a": 4.151, "c": 2.9}, "sites": [["Co", "1a", 0, 0, 0], ["Rh", "1c", 0.5, 0.5, 0], ["Al", "2e", 0, 0.5, 0.5]], "relaxed_in": "r²SCAN", "before_relaxation": {"source": "a calculated one from the Alexandria database", "space_group": "P4/mmm", "cell": {"a": 4.14, "c": 2.958}, "sites": [["Co", "1a", 0, 0, 0], ["Rh", "1c", 0.5, 0.5, 0], ["Al", "2e", 0, 0.5, 0.5]]}}, "values": {"formation_energy_eV_per_atom": -0.83, "energy_above_hull_meV_per_atom": 22, "cohesive_energy_eV_per_atom": 5.17, "band_gap_eV": 0.0, "states_at_fermi_level_per_eV_per_atom": 0.18, "unenhanced_sommerfeld_coefficient_mJ_per_K2_per_mol_of_atoms": 0.42, "density_g_per_cm3": 7.17, "volume_Å3_per_atom": 12.5, "magnetic_order": "antiferromagnetic", "kind_of_order_is_decided_in_this_method": true, "net_moment_μB_per_formula_unit": 0.0, "dimensions_of_bonding": 3, "is_polar": false, "nearest_neighbours_Å": {"Co–Al": 2.53, "Rh–Al": 2.53}, "neighbours": {"Co": "8 Al at 2.53 Å, 2 Co at 2.90 Å and 4 Rh at 2.94 Å", "Rh": "8 Al at 2.53 Å, 2 Rh at 2.90 Å and 4 Co at 2.94 Å", "Al": "4 Co at 2.53 Å, 4 Rh at 2.53 Å and 6 Al (2 at 2.90 and 4 at 2.94 Å)"}, "lowest_mixture_of_other_formulas": [{"formula": "CoAl", "space_group": "Pm-3m", "share_of_atoms": 0.5, "formation_energy_eV_per_atom": -0.537, "structure_is_from": "the Materials Project"}, {"formula": "RhAl", "space_group": "Pm-3m", "share_of_atoms": 0.5, "formation_energy_eV_per_atom": -1.167, "structure_is_from": "the Materials Project"}], "energy_above_that_mixture_meV_per_atom": 22}, "notes_on_the_results": {"notes": ["Another structure of this formula, one from Alexandria in space group P4/mmm too but with its atoms arranged differently, lies 14 meV per atom below the crystal. That structure has a formation energy of −0.844 eV per atom and 12.3 Å³ per atom, and is listed with 4 atoms in its primitive cell. On its own mesh of k-points, that structure's gap is zero in r²SCAN.", "Its electrons could fill whole bands, but these overlap the next by at least 1.41 eV."]}, "run_times": {"relaxation_and_ground_state": ["The learned potential PET-OMat, first guess at the structure, which DFT may not use (4 atoms): 12 s on 4 vCPUs (AMD EPYC).", "r²SCAN single point, 12 runs: from 5 s (4 atoms, 882 k-points, light settings) to 28 s (16 atoms, 245 k-points, spin-polarised, light settings) on 4 vCPUs (Intel Xeon), summing to 2.5 min.", "r²SCAN single point (16 atoms, 256 k-points, spin-polarised, light settings): 13 s on 16 vCPUs (Intel Xeon).", "r²SCAN relaxation, 2 runs (4 atoms, 784 k-points, spin-polarised): 18 s (6 steps) and 25 s (5 steps) on 4 vCPUs (Intel Xeon).", "r²SCAN relaxation, 3 runs (spin-polarised): from 12 s (8 atoms, 8×8×8 k-mesh, 5 steps) to 19 s (4 atoms, 4,096 k-points, 6 steps) on 16 vCPUs, summing to 45 s.", "r²SCAN single point (8 atoms, 512 k-points, spin-polarised, light settings): 50 s on 4 vCPUs (Intel Xeon).", "r²SCAN single point (16 atoms, 256 k-points, spin-polarised, light settings): 34 s on 16 vCPUs (Intel Xeon).", "r²SCAN single point with band energies (8 atoms, 864 k-points, bands at 216 k-points, spin-polarised): 7 s on 16 vCPUs (AMD EPYC).", "Together these used 43 vCPU-minutes."]}}